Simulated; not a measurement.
{"formula": "Sr2CaSnTe4", "space_group": "P2/m", "property": "refractive index and optical absorption", "method": {"name": "r²SCAN+rVV10 by independent particles, moved to HSE06's gap, without excitons, local fields, phonons or spin–orbit coupling", "program": "dft", "known_error": "In our tests on 54 crystals with direct gaps over 1.2 eV, it missed the refractive index measured below the gap by 3% on average, while Abbe numbers were about a quarter too high, and absorption near the edge was often only half the measured."}, "notes": ["If p, d or f levels of Te form a band edge, spin–orbit coupling mixes them, which can shrink the spread between polarisations.", "The onsets share the error of HSE06's gap. In our tests on 150 semiconductors to which it gave 1 to 4 eV, HSE06 missed the measured gap by 0.3 eV on average, and was up to about 1 eV too narrow in ionic ones.", "Coordinates of k are in the reciprocal axes of the conventional cell.", "The remaining notes are on the crystal's structure and ground state.", "The gap in r²SCAN+rVV10 is typically 20 to 30% too narrow, by our tests."], "caution": "Some of these results are doubtful; see the notes after them.", "values": {"refractive_index_at_long_wavelengths": 2.79, "electronic_permittivity": 7.76, "refractive_index_at_589_nm": 3.19, "refractive_index_at_589_nm_by_polarisation": {"at 5° from a": 3.11, "nearly perpendicular to the ab plane": 3.19, "along b": 3.26}, "birefringence_at_long_wavelengths": 0.063, "birefringence_at_589_nm": 0.144, "abbe_number": null, "onset_of_direct_absorption_at_1_per_μm_eV": 2.46, "onset_above_band_gap_eV": 0.18, "onset_of_direct_absorption_at_10_per_μm_eV": 2.8, "direct_absorption_at_589_nm_per_μm": 0, "efficiency_of_an_ideal_solar_cell_0.5_μm_thick_by_direct_absorption_percent": 12.8}, "structure": {"cell": {"a": 7.985, "b": 4.603, "c": 8.001, "beta": 109.37}, "sites": [["Sr", "1a", 0, 0, 0], ["Sr", "1f", 0, 0.5, 0.5], ["Ca", "1e", 0.5, 0.5, 0], ["Sn", "1g", 0.5, 0, 0.5], ["Te", "2m", 0.2627, 0, 0.7546], ["Te", "2n", 0.2622, 0.5, 0.2529]], "relaxed_in": "r²SCAN+rVV10", "starting_structure": "a calculated one from the Alexandria database"}, "ground_state": {"method": "r²SCAN+rVV10", "program": "dft", "energy_above_hull_meV_per_atom": 35, "magnetic_order": "none"}, "notes_on_the_results": {"notes": ["Every transition is moved up by 0.25 eV, which makes the least direct gap 2.32 eV, as in HSE06. The band gap in HSE06 is 2.27 eV, and without phonons nothing is absorbed between the two.", "The transition across r²SCAN+rVV10's least direct gap, at the zone-boundary point k = (0, 0, 0.5), is allowed: its Kane energy 2|p|²/m is 1.34 eV, as a mean over polarisations.", "Some polarisation reaches 1 per μm at 2.38 eV, and at 2.63 eV all of them do, a spread of 0.25 eV. The first polarisation lies at 33° from c and the last at 33° from a, 71° apart.", "Up to 9 eV, the mean ε₂, smoothed by 0.1 eV, has a peak of 17 at 3.9 eV.", "The mean index rises by 0.5068 from 656 to 486 nm, for an Abbe number of 4.3, which doesn't count, since the crystal absorbs at or near those wavelengths.", "Sunlight (AM1.5G) offers 9.4 mA/cm² above the band gap of 2.27 eV, of which a film 500 nm thick on a mirror, with no reflection at its front, absorbs 7.1 by direct transitions. With only the radiative loss of a perfect absorber with that gap, a film's efficiency would be 12.8%.", "Spin–orbit coupling, which is left out, narrows the least direct gap by 0.12 eV, and may move the onsets by as much."]}, "run_times": {"this_property": ["HSE06 single point with band energies (8 atoms, 45 k-points, bands at 10 k-points): 20 s on 16 vCPUs (AMD EPYC).", "r²SCAN+rVV10 single point with independent-particle optics (8 atoms, 54 k-points, 117 bands, k·p interpolation between the k-points): 42 s on 4 vCPUs (AMD EPYC).", "r²SCAN+rVV10 single point with independent-particle optics (8 atoms, 54 k-points, 1 k-point for the optics, 32 empty bands): 19 s on 4 vCPUs (AMD EPYC).", "Together these used 9.4 vCPU-minutes."]}}